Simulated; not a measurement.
{"material": "amorphous Nb₀.₈Zr₀.₂O₂.₄ on monolayer WSe₂", "family": "amorphous insulators on monolayer channels", "design": {"channel": "WSe2", "host": "Nb", "guest": "Zr", "share": 0.2, "nitrogen": 0}, "what": "one periodic stack of amorphous Nb₀.₈Zr₀.₂O₂.₄ and monolayer WSe₂, with two interfaces", "formula": "Nb28W12Zr7H8O88Se24", "method": "A stack is periodic, with one perfect trigonal prismatic sheet of 12 formula units between the two faces of a film of the insulator. The film was melted and quenched alone by the learned potential PET-MAD, with every mass set to 25 u, and four hydrogens on each face, which extra anions balance (two H₂O in an oxide). Restraints kept it within 21 Å, the anions apart, and each hydrogen on an anion near its face. That potential, with D3's dispersion, laid the sheet on the film and set the stack's height. Then r²SCAN+rVV10 relaxed its atoms for up to about eight steps at Γ, and r²SCAN at one other k-point lined up the sheet and the film's middle by the potentials at their atoms. The insulator's edges are medians over 6 cells of the glass alone, which PET-MAD quenched and r²SCAN relaxed. They are from PBE0 with 1/ε∞ of exact exchange, in one snapshot of PET-MAD's zero-point and 300 K vibrations. The sheet is cut from the 2H crystal, as r²SCAN+rVV10 relaxes that. Its edges are the free sheet's in HSE06, each moved as spin–orbit coupling moves r²SCAN's. The code is our DFT code, but for the crystal, the spin–orbit shifts and the glass's ε∞, which are VASP's.", "check_against_measurements": {"summary": "This method failed its check, against 20 barriers for holes by photoemission on MoS₂ and WS₂ of one or more layers. A change of insulator was 1.31 eV off (root mean square), where 0.5 was allowed and predicting no change gives 1.28. The values were 1.0 eV off, and the worst, one each of TiO₂ and ZnO, 2.5 eV. Three changes of channel on silica were 0.95 eV off, against 0.57. Six conduction edges by internal photoemission were from 0.4 eV too low to 1.4 eV too high. These figures are from before hydrogen was tethered to the anions in the melt. The channel's gap, which the barrier for electrons subtracts, is unchecked, as are the density, the permittivity and the bonds.", "properties": {}}, "caveats": ["The barriers rest on the dipoles of the film's faces, which the potential and the assumed amount of hydrogen set, and the standard errors leave that out. The potential feels no long-range field, and nothing keeps a film unpolarised. So a stack's barriers are for the film's middle, between faces whose own can differ by 2 eV. An insulator that is grown on a sheet may meet it quite differently, and its screening of the sheet's gap isn't included.", "A stack has a gap if r²SCAN gives it over 0.3 eV at its one k-point. The others are averaged in, and the mean is unsound if they are the majority.", "By our own rule, a cell is partly crystallised if its cations' strongest Bragg peak is over half a perfect crystal's. Glassy ones have 0.15 to 0.4 of it, and some lie between.", "The hybrid's gaps of these glasses can miss those of real films by about 2 eV either way. Silica's is 9.9 eV against a measured 8.9 (Afanas'ev and Stesmans, 2000).", "The quick quench leaves defects in some films, such as molecules of water, or silicon with under four anions."], "this_stack": {"electron_barrier_ev": -0.101, "hole_barrier_ev": 3.461, "r2scan_gap_at_one_k_point_ev": 1.473}, "mean_of_all_stacks": {"electron_barrier_ev": -0.336, "hole_barrier_ev": 3.692, "percent_with_a_gap": 93.75}, "partly_crystallised": false, "strongest_bragg_peak_of_the_cations": 0.283, "closest_pair_across_without_hydrogen": {"atoms": "Se–O", "angstrom": 3.14}, "hydrogens_on_no_anion": 0, "oxygens_with_two_or_more_hydrogens": 1, "quench_ps": 14.4, "structure_from_learned_potential": {"lattice_angstrom": [[11.424, 0.0, 0.0], [-5.712, 9.894, 0.0], [0.0, 0.0, 25.116]], "sites_fractional": [["W", 0.1725, 0.6585, 0.0584], ["Se", 0.8402, 0.3251, 0.9913], ["Se", 0.8402, 0.3258, 0.1233], ["W", 0.3393, 0.9923, 0.0584], ["Se", 0.0074, 0.6593, 0.9915], ["Se", 0.0048, 0.6582, 0.1239], ["W", 0.1725, 0.159, 0.0589], ["Se", 0.8393, 0.8256, 0.992], ["Se", 0.8398, 0.8245, 0.1235], ["W", 0.3391, 0.4913, 0.0584], ["Se", 0.0064, 0.1582, 0.9921], ["Se", 0.0052, 0.1588, 0.125], ["W", 0.5058, 0.8252, 0.0588], ["Se", 0.1733, 0.4923, 0.992], ["Se", 0.1725, 0.4919, 0.1245], ["W", 0.5046, 0.3239, 0.0578], ["Se", 0.1732, 0.9933, 0.9926], ["Se", 0.1722, 0.9914, 0.1247], ["W", 0.6721, 0.6578, 0.0579], ["Se", 0.3382, 0.3245, 0.9919], ["Se", 0.3399, 0.3254, 0.1249], ["W", 0.8397, 0.9925, 0.0585], ["Se", 0.5055, 0.6587, 0.9923], ["Se", 0.5065, 0.6585, 0.1246], ["W", 0.6727, 0.1596, 0.0578], ["Se", 0.3397, 0.8253, 0.9928], ["Se", 0.3388, 0.8254, 0.1248], ["W", 0.8396, 0.4917, 0.0573], ["Se", 0.5048, 0.1574, 0.9915], ["Se", 0.5064, 0.159, 0.1243], ["W", 0.0065, 0.8255, 0.0578], ["Se", 0.6718, 0.4911, 0.9915], ["Se", 0.672, 0.4901, 0.1232], ["W", 0.0067, 0.3252, 0.0579], ["Se", 0.6728, 0.9915, 0.9926], ["Se", 0.6725, 0.9936, 0.124], ["O", 0.4792, 0.5988, 0.4917], ["O", 0.4598, 0.8716, 0.4164], ["Nb", 0.3337, 0.4784, 0.4462], ["Nb", 0.7667, 0.951, 0.2834], ["O", 0.3046, 0.0979, 0.3931], ["O", 0.7216, 0.094, 0.2821], ["O", 0.5544, 0.9123, 0.5315], ["O", 0.414, 0.4804, 0.7187], ["O", 0.9693, 0.3578, 0.5489], ["Nb", 0.0862, 0.0654, 0.7425], ["O", 0.144, 0.6612, 0.6941], ["O", 0.3157, 0.6759, 0.5664], ["O", 0.5387, 0.1797, 0.3632], ["O", 0.8062, 0.877, 0.5425], ["O", 0.7497, 0.4403, 0.3189], ["O", 0.0889, 0.5705, 0.3645], ["Zr", 0.6931, 0.9219, 0.5903], ["O", 0.4647, 0.3397, 0.3647], ["O", 0.2654, 0.4221, 0.3685], ["O", 0.8074, 0.8166, 0.3276], ["O", 0.4679, 0.3857, 0.5614], ["Nb", 0.6023, 0.9859, 0.463], ["O", 0.2377, 0.1181, 0.7996], ["O", 0.8389, 0.4544, 0.629], ["Nb", 0.921, 0.8065, 0.5419], ["O", 0.6534, 0.6936, 0.7367], ["O", 0.4097, 0.0026, 0.5888], ["O", 0.0381, 0.3274, 0.4377], ["Nb", 0.2779, 0.7369, 0.3967], ["O", 0.7655, 0.3204, 0.238], ["O", 0.7953, 0.111, 0.4648], ["O", 0.0666, 0.4225, 0.7393], ["O", 0.8938, 0.4805, 0.434], ["Nb", 0.9651, 0.3839, 0.3834], ["O", 0.2577, 0.5986, 0.4444], ["Zr", 0.2741, 0.2281, 0.532], ["O", 0.0742, 0.1565, 0.5065], ["O", 0.2994, 0.6029, 0.7686], ["O", 0.7698, 0.1774, 0.8061], ["Nb", 0.6516, 0.7512, 0.3804], ["O", 0.5553, 0.1193, 0.4612], ["O", 0.5929, 0.5844, 0.3055], ["O", 0.7747, 0.5918, 0.5302], ["O", 0.0995, 0.6067, 0.2404], ["O", 0.8147, 0.0725, 0.7134], ["O", 0.4995, 0.1524, 0.2696], ["Nb", 0.898, 0.2444, 0.7454], ["Nb", 0.3178, 0.7404, 0.7268], ["O", 0.2116, 0.2478, 0.7096], ["Nb", 0.0251, 0.9251, 0.3251], ["O", 0.9653, 0.0324, 0.2874], ["O", 0.3187, 0.9234, 0.6858], ["O", 0.2618, 0.9248, 0.8882], ["O", 0.8417, 0.116, 0.5691], ["O", 0.2506, 0.4106, 0.5202], ["O", 0.9305, 0.7739, 0.6119], ["O", 0.185, 0.8299, 0.391], ["O", 0.5517, 0.0732, 0.7284], ["Nb", 0.3774, 0.1609, 0.3183], ["O", 0.3166, 0.496, 0.2622], ["Nb", 0.4741, 0.2279, 0.4335], ["O", 0.3264, 0.7066, 0.33], ["O", 0.2538, 0.1844, 0.608], ["Zr", 0.0794, 0.8202, 0.6703], ["Nb", 0.4949, 0.0865, 0.6552], ["Nb", 0.9443, 0.501, 0.6955], ["O", 0.6252, 0.3947, 0.4563], ["O", 0.9086, 0.3012, 0.667], ["O", 0.7876, 0.255, 0.3675], ["O", 0.7083, 0.8495, 0.6625], ["O", 0.3524, 0.477, 0.6268], ["O", 0.5428, 0.9642, 0.8752], ["O", 0.2044, 0.0094, 0.2974], ["Zr", 0.3851, 0.3183, 0.6568], ["Zr", 0.6577, 0.4354, 0.5826], ["O", 0.7199, 0.8675, 0.2232], ["O", 0.6222, 0.8963, 0.7846], ["O", 0.3485, 0.2894, 0.2795], ["O", 0.0228, 0.3534, 0.3174], ["O", 0.5639, 0.699, 0.5937], ["O", 0.3682, 0.8752, 0.782], ["O", 0.2533, 0.8373, 0.4884], ["O", 0.0337, 0.2051, 0.7723], ["O", 0.0932, 0.9507, 0.5267], ["O", 0.2735, 0.3714, 0.8197], ["O", 0.7495, 0.6328, 0.3933], ["O", 0.926, 0.6537, 0.7036], ["O", 0.5408, 0.2623, 0.6355], ["Nb", 0.2996, 0.8321, 0.5578], ["Nb", 0.9578, 0.219, 0.5023], ["O", 0.6834, 0.8597, 0.4365], ["O", 0.4448, 0.7418, 0.6811], ["Nb", 0.34, 0.0306, 0.76], ["O", 0.6541, 0.087, 0.6286], ["O", 0.3877, 0.1647, 0.7085], ["O", 0.8331, 0.3887, 0.7467], ["Nb", 0.5874, 0.0451, 0.8048], ["O", 0.6026, 0.5126, 0.649], ["O", 0.0355, 0.9625, 0.3954], ["O", 0.4722, 0.1194, 0.8172], ["Nb", 0.7785, 0.6091, 0.3092], ["Nb", 0.8018, 0.5637, 0.4529], ["O", 0.1431, 0.918, 0.7494], ["O", 0.7001, 0.2934, 0.5548], ["O", 0.9103, 0.9377, 0.7733], ["Nb", 0.5471, 0.6337, 0.6737], ["Zr", 0.1706, 0.5397, 0.2955], ["O", 0.3372, 0.115, 0.4902], ["Nb", 0.2333, 0.4028, 0.7571], ["Nb", 0.3939, 0.5671, 0.561], ["Nb", 0.8201, 0.271, 0.5978], ["O", 0.9569, 0.747, 0.4687], ["Nb", 0.4118, 0.447, 0.3254], ["Nb", 0.7458, 0.8877, 0.7395], ["O", 0.6115, 0.848, 0.331], ["O", 0.4871, 0.5896, 0.3931], ["O", 0.7817, 0.6226, 0.233], ["Nb", 0.6801, 0.2276, 0.3027], ["Zr", 0.1669, 0.9432, 0.45], ["O", 0.1535, 0.7823, 0.5989], ["O", 0.9711, 0.7371, 0.3121], ["O", 0.0455, 0.9862, 0.677], ["O", 0.3615, 0.3263, 0.4542], ["H", 0.7835, 0.4106, 0.2306], ["H", 0.7424, 0.6718, 0.2168], ["H", 0.0631, 0.6652, 0.2476], ["H", 0.2996, 0.434, 0.2331], ["H", 0.3513, 0.9371, 0.8832], ["H", 0.5433, 0.881, 0.8804], ["H", 0.2797, 0.2123, 0.812], ["H", 0.2687, 0.0071, 0.875]]}, "structure_after_r2scan": {"lattice_angstrom": [[11.424, 0.0, 0.0], [-5.712, 9.894, 0.0], [0.0, 0.0, 25.116]], "sites_fractional": [["W", 0.1966, 0.6906, 0.0496], ["Se", 0.8639, 0.3575, 0.9825], ["Se", 0.8642, 0.3585, 0.1154], ["W", 0.3643, 0.0246, 0.0495], ["Se", 0.0311, 0.6912, 0.9824], ["Se", 0.0298, 0.6911, 0.1157], ["W", 0.1967, 0.1915, 0.0494], ["Se", 0.8637, 0.8581, 0.9828], ["Se", 0.8641, 0.8568, 0.1158], ["W", 0.3639, 0.5245, 0.0489], ["Se", 0.0299, 0.1905, 0.9828], ["Se", 0.0309, 0.1918, 0.1163], ["W", 0.531, 0.8579, 0.0498], ["Se", 0.1969, 0.5244, 0.9827], ["Se", 0.1974, 0.5237, 0.1158], ["W", 0.5295, 0.3564, 0.0487], ["Se", 0.1973, 0.025, 0.9833], ["Se", 0.1968, 0.0244, 0.1157], ["W", 0.6969, 0.6909, 0.049], ["Se", 0.363, 0.3573, 0.9824], ["Se", 0.364, 0.358, 0.1156], ["W", 0.8643, 0.0245, 0.0499], ["Se", 0.5306, 0.6919, 0.9826], ["Se", 0.5304, 0.6903, 0.1159], ["W", 0.6972, 0.1913, 0.0493], ["Se", 0.3634, 0.857, 0.9836], ["Se", 0.3638, 0.8577, 0.1162], ["W", 0.864, 0.5246, 0.0488], ["Se", 0.5303, 0.1899, 0.9824], ["Se", 0.5307, 0.1913, 0.1159], ["W", 0.0302, 0.8572, 0.0491], ["Se", 0.6967, 0.524, 0.9824], ["Se", 0.6957, 0.5225, 0.1148], ["W", 0.0304, 0.3574, 0.0492], ["Se", 0.6987, 0.0247, 0.9836], ["Se", 0.6974, 0.0253, 0.1163], ["O", 0.4685, 0.5904, 0.4941], ["O", 0.4491, 0.859, 0.4185], ["Nb", 0.3218, 0.4662, 0.4489], ["Nb", 0.7565, 0.9385, 0.2848], ["O", 0.3007, 0.0883, 0.3964], ["O", 0.7074, 0.0789, 0.2896], ["O", 0.5452, 0.9024, 0.5343], ["O", 0.408, 0.4754, 0.722], ["O", 0.9581, 0.3451, 0.5498], ["Nb", 0.0797, 0.0587, 0.7469], ["O", 0.1378, 0.6528, 0.6972], ["O", 0.3061, 0.6646, 0.569], ["O", 0.5345, 0.1742, 0.3659], ["O", 0.8005, 0.8689, 0.5467], ["O", 0.7417, 0.4343, 0.3169], ["O", 0.0775, 0.5643, 0.3639], ["Zr", 0.6846, 0.9153, 0.5933], ["O", 0.4553, 0.3296, 0.3671], ["O", 0.2549, 0.4048, 0.3729], ["O", 0.7983, 0.8086, 0.3307], ["O", 0.4658, 0.3784, 0.5613], ["Nb", 0.5931, 0.9741, 0.4654], ["O", 0.2282, 0.1142, 0.8043], ["O", 0.8334, 0.4438, 0.6307], ["Nb", 0.9148, 0.7981, 0.5455], ["O", 0.6523, 0.6849, 0.7385], ["O", 0.4052, 0.9891, 0.5968], ["O", 0.0303, 0.3165, 0.441], ["Nb", 0.2697, 0.7264, 0.3967], ["O", 0.7802, 0.3084, 0.2418], ["O", 0.7863, 0.0988, 0.4672], ["O", 0.06, 0.4151, 0.7404], ["O", 0.8928, 0.4788, 0.437], ["Nb", 0.9618, 0.379, 0.3863], ["O", 0.2447, 0.5861, 0.4443], ["Zr", 0.27, 0.2202, 0.5356], ["O", 0.0697, 0.1472, 0.5094], ["O", 0.2902, 0.5957, 0.7719], ["O", 0.7706, 0.1678, 0.8083], ["Nb", 0.6404, 0.739, 0.3822], ["O", 0.5469, 0.1074, 0.4633], ["O", 0.5827, 0.5751, 0.3089], ["O", 0.7699, 0.5839, 0.5329], ["O", 0.0534, 0.5699, 0.2399], ["O", 0.8235, 0.064, 0.7146], ["O", 0.499, 0.1531, 0.2712], ["Nb", 0.894, 0.2347, 0.7468], ["Nb", 0.3126, 0.7334, 0.729], ["O", 0.2083, 0.2409, 0.714], ["Nb", 0.0179, 0.918, 0.3273], ["O", 0.9556, 0.0208, 0.2888], ["O", 0.3114, 0.9132, 0.6938], ["O", 0.2529, 0.9269, 0.8613], ["O", 0.8349, 0.1058, 0.5718], ["O", 0.2426, 0.4005, 0.5237], ["O", 0.9256, 0.7665, 0.616], ["O", 0.176, 0.8188, 0.3954], ["O", 0.5638, 0.0626, 0.729], ["Nb", 0.3734, 0.1535, 0.3207], ["O", 0.301, 0.4832, 0.2667], ["Nb", 0.4688, 0.2205, 0.4361], ["O", 0.3129, 0.6981, 0.3287], ["O", 0.2543, 0.1798, 0.6125], ["Zr", 0.0716, 0.8099, 0.6747], ["Nb", 0.4868, 0.0775, 0.6632], ["Nb", 0.9384, 0.4895, 0.6977], ["O", 0.6208, 0.3865, 0.4584], ["O", 0.9052, 0.2924, 0.6685], ["O", 0.7849, 0.2562, 0.3707], ["O", 0.6965, 0.8398, 0.6656], ["O", 0.3525, 0.4666, 0.6293], ["O", 0.5395, 0.9534, 0.8755], ["O", 0.1994, 0.0018, 0.3018], ["Zr", 0.3808, 0.3075, 0.6639], ["Zr", 0.6513, 0.4268, 0.5849], ["O", 0.71, 0.8587, 0.2241], ["O", 0.6167, 0.886, 0.7852], ["O", 0.3404, 0.2796, 0.2824], ["O", 0.0205, 0.3464, 0.3208], ["O", 0.5575, 0.6906, 0.596], ["O", 0.3694, 0.8693, 0.7854], ["O", 0.247, 0.8326, 0.4935], ["O", 0.0331, 0.2035, 0.7762], ["O", 0.0876, 0.9416, 0.5307], ["O", 0.271, 0.367, 0.823], ["O", 0.7416, 0.6228, 0.395], ["O", 0.9184, 0.6417, 0.7067], ["O", 0.5344, 0.2546, 0.6421], ["Nb", 0.2944, 0.824, 0.562], ["Nb", 0.9501, 0.2066, 0.5046], ["O", 0.6714, 0.8471, 0.4388], ["O", 0.4333, 0.7281, 0.6827], ["Nb", 0.3234, 0.0126, 0.771], ["O", 0.6501, 0.0823, 0.6307], ["O", 0.3801, 0.1472, 0.7161], ["O", 0.825, 0.3762, 0.748], ["Nb", 0.5869, 0.0396, 0.8071], ["O", 0.5985, 0.5051, 0.6519], ["O", 0.0307, 0.9578, 0.3977], ["O", 0.4806, 0.122, 0.817], ["Nb", 0.7694, 0.6034, 0.3083], ["Nb", 0.7968, 0.5584, 0.4546], ["O", 0.1302, 0.9068, 0.7557], ["O", 0.6886, 0.2819, 0.5579], ["O", 0.9057, 0.9328, 0.7788], ["Nb", 0.5433, 0.6263, 0.6753], ["Zr", 0.1528, 0.5328, 0.2939], ["O", 0.3319, 0.1079, 0.4937], ["Nb", 0.2277, 0.3971, 0.7608], ["Nb", 0.387, 0.5575, 0.5637], ["Nb", 0.8096, 0.2589, 0.6004], ["O", 0.9488, 0.7427, 0.4714], ["Nb", 0.4, 0.4365, 0.3278], ["Nb", 0.7424, 0.8781, 0.7427], ["O", 0.5981, 0.8311, 0.3323], ["O", 0.4744, 0.5765, 0.3954], ["O", 0.7743, 0.6271, 0.2334], ["Nb", 0.6779, 0.223, 0.3038], ["Zr", 0.1594, 0.9357, 0.4527], ["O", 0.1492, 0.776, 0.6041], ["O", 0.9619, 0.7306, 0.3145], ["O", 0.0422, 0.9794, 0.6814], ["O", 0.3548, 0.3177, 0.4569], ["H", 0.8312, 0.4034, 0.2332], ["H", 0.7402, 0.6789, 0.2155], ["H", 0.0353, 0.6428, 0.2339], ["H", 0.2907, 0.4318, 0.2346], ["H", 0.3197, 0.9089, 0.8774], ["H", 0.5382, 0.87, 0.8828], ["H", 0.2712, 0.209, 0.8161], ["H", 0.2506, 0.9922, 0.8853]]}, "definitions": "The barrier for holes is the channel's valence edge less the insulator's, and that for electrons is the insulator's conduction edge less the channel's. By our own rule, the glass's valence edge passes over one filled level for every 20 anions, which in oxides usually puts it 0.2 to 0.7 eV under the highest, and with nitrogen can put it further. Its conduction edge passes over up to as many empty levels that are spread over fewer than ten atoms.", "run_times": ["r²SCAN and HSE06 on the channel in our DFT code, 2 runs (3 to 12 atoms): 24 to 45 s each on 16 vCPUs (AMD EPYC, Intel Xeon).", "melt, quench and vibrations of the glass with PET-MAD, 6 runs (102 atoms): 2,192 to 2,818 s each on 4 vCPUs (AMD EPYC).", "r²SCAN relaxation of the glass in our DFT code, 6 runs (102 atoms): 332 to 921 s each on 16 vCPUs (AMD EPYC, Intel Xeon).", "levels of the glass in our DFT code, once with HSE06 and twice with dielectric-dependent PBE0, 6 runs (102 atoms): 300 to 539 s each on 16 vCPUs (AMD EPYC).", "melt and quench of the film with PET-MAD, 16 runs (131 atoms): 1,866 to 2,802 s each on 4 vCPUs (AMD EPYC).", "relaxation of the sheet on the film with PET-MAD and D3, 16 runs (167 atoms): 266 to 1,051 s each on 4 vCPUs (AMD EPYC).", "r²SCAN+rVV10 relaxation of the stack in our DFT code, 16 runs (167 atoms): 84 to 233 s each on 16 vCPUs (AMD EPYC, Intel Xeon)."]}